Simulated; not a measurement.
{"film": "amorphous In₂O₃", "guest": "Al", "charge": "+3", "method": "Plane-wave PAW DFT in our DFT code, at Γ, in fixed periodic cells with one added atom of the guest. Many starts were proposed by a learned potential, and r²SCAN found every structure here, with a cutoff of 330 eV, coarse grids and a held total spin. Energies are single points at those structures, with a free spin and the program's search for lower electronic states, in r²SCAN, r²SCAN+rVV10 and PBEsol at 570 eV, and in HSE06 and DD-PBE0 at 510 eV. (The cutoffs are smooth, and the program's warnings quote their upper ends, 10% higher.) Another method may prefer another site, spin or path than r²SCAN's. DD-PBE0 is PBE0 with 1/ε∞ of exact exchange, here 0.23. A full shell with a wide gap was tested for a magnetic state only in r²SCAN. There is no spin–orbit coupling, and no thermal or zero-point term. A cell's highest filled and lowest empty Kohn–Sham levels are given where they lie at the guest, shifted for its images, which can put them outside the gap.", "cells": "The film is modelled by 6 periodic cells, with no surface, which were chosen from 8 for a low energy and a wide gap. First the learned potential PET-MAD-S 1.6 quenched them from the melt at a median rate of about 60 K/ps, with springs to keep hot anions from pairing. r²SCAN, in an earlier build of our DFT code, then aged each by keeping whichever of over 100 local disturbances lowered it, and r²SCAN+rVV10 relaxed it to zero stress. This record uses 2 of them.", "check_against_measurements": "This film and charge haven't been checked. In the method's main check, which it missed, singly charged ions' barriers in SiO₂ and As₂Se₃ were about a quarter too low. Six looser comparisons were from 56% too low to 31% too high, and four disputed or doubtful measurements were missed by factors of 2 to 9.", "known_errors": "Cells' barriers scatter by a median 21% of their mean. A missed chain leaves a barrier too high, and a missed site too low. Searched twice as hard from another seed, 11 barriers under 2.8 eV moved by a mean of 7% (37% at worst). Higher ones are usually too high: 11 moved by a mean of 12% (39% at worst), mostly downwards. The RPA, at r²SCAN's structures, differed from 113 full shells' barriers by a mean of 4%, and VASP's r²SCAN from 14 barriers by 1%. In cells four times as large, 9 barriers at charge +1 moved by a mean of 1.4%, and 3 other saddles weren't found again. Real films have rarer and deeper traps, and other defects, than a few small cells do.", "film_alone": {"atoms_in_a_cell": {"In": 42, "O": 63}, "density_g_per_cm3": 7.13, "r²SCAN_permittivity_at_Γ_as_a_median_of_three_cells": {"static": 15.25, "optical": 4.4}, "gap_at_Γ_eV": {"r²SCAN": 1.14, "r²SCAN+rVV10": 1.1, "PBEsol": 0.56, "HSE06": 2.1, "DD-PBE0": 2.64}}, "definitions": "A cell's barrier is the highest top on the lowest chain of hops found that takes the guest from its lowest site to a site at least 10 Å away, and counts from the lowest site. The search, in r²SCAN, pulled the guest from the low sites in many directions, ran elastic bands between some of them, converged the saddles that mattered, and relaxed to both sides of each. The other methods were run only at the first site and r²SCAN's one or two highest tops, so they can miss their own highest. It's that atom's own barrier, with no field and no other defect. The charge is the whole cell's, and the barrier has no correction for its images. The film's strain energy is that of its atoms as they stand, with the guest taken away, over the untouched film. Its lasting change compares the last site with the first, each emptied and relaxed. Two of the film's atoms count as bonded up to 0.33 Å over their covalent radii's sum, unless both are Si, Ge, B or P and they share two or more N, O or C neighbours. A bond is listed as broken or made only if their distance also changes by over 0.5 Å, and a metal's contacts with metals, Si or Ge aren't listed.", "this_charge's_mean_energy_over_the_stablest_at_mid-gap_eV": {"r²SCAN": 0.0, "HSE06": 0.0}, "mean_barrier_eV": {"r²SCAN": 3.65, "r²SCAN+rVV10": 3.65, "PBEsol": 3.37, "HSE06": 3.58, "DD-PBE0": 3.58}, "methods_spread_percent_of_r²SCAN's": 8, "methods_agree_on_the_cells'_order": true, "rates": {"about": "log₁₀ of the rate a second of such a move, from each method's mean barrier, with an assumed prefactor of 10¹³ a second, no field, and the film and the charge unchanged. An error of 0.2 eV is 1.5 powers of ten at 400 °C.", "100 °C": {"r²SCAN": -36.3, "r²SCAN+rVV10": -36.3, "PBEsol": -32.5, "HSE06": -35.4, "DD-PBE0": -35.4, "r²SCAN's_slowest_and_fastest_cells": [-54.2, -18.4]}, "400 °C": {"r²SCAN": -14.3, "r²SCAN+rVV10": -14.3, "PBEsol": -12.2, "HSE06": -13.8, "DD-PBE0": -13.8, "r²SCAN's_slowest_and_fastest_cells": [-24.3, -4.4]}}, "by_cell": {"cell 1": {"search": "10 paths that a learned potential proposed, 351 pulls and 15 bands met 270 sites and 81 converged saddles, in 16,661 force calls, of which the last 3,810 gained little or nothing.", "barrier_eV": {"r²SCAN": 2.32, "r²SCAN+rVV10": 2.33, "PBEsol": 2.13, "HSE06": 2.17, "DD-PBE0": 2.18}, "r²SCAN": {"lowest_site": {"film's_bonds_changed": {"broken": {"In–O": 11}, "made": {"In–O": 9}}, "neighbours_Å": "O 1.81, O 1.82, O 1.88, O 1.90, O 1.92", "guest's_Bader_charge_e": 2.58, "cell's_moment_μB": 0, "film's_strain_energy_eV": 6.0, "atoms_within_3.6_Å_of_the_guest_xyz": "O -0.12 0.54 -1.73; O 1.51 -0.74 0.69; O -1.70 0.62 0.53; O 0.74 1.68 0.48; O -0.57 -1.82 -0.21; In -2.56 -1.37 0.22; In 0.64 -2.47 1.62; In -2.12 1.32 -1.72; In 2.36 0.99 1.72; O -0.95 -1.32 2.65; In -0.81 2.90 1.00; In 1.09 2.51 -1.63; In 3.11 -0.82 -0.71; O 2.05 -1.70 -2.27; O -1.00 3.19 -1.07; In 0.77 -0.35 -3.44; O -3.04 -0.68 -1.79"}, "highest_top": {"distance_from_the_lowest_site_Å": 6.0, "film's_bonds_changed_since_then": {"broken": {"In–O": 16}, "made": {"In–O": 13}}, "neighbours_Å": "O 1.79, O 1.81, O 1.84, O 1.87", "guest's_Bader_charge_e": 2.56, "cell's_moment_μB": 0, "film's_strain_energy_eV": 7.04, "atoms_within_3.6_Å_of_the_guest_xyz": "O -1.28 -0.37 -1.21; O 0.32 1.63 -0.71; O 1.25 0.39 1.30; O -0.61 -1.46 0.99; O 1.41 -1.42 -1.73; In 0.42 0.19 -2.74; In -0.39 0.15 2.78; O -1.74 1.39 1.80; In -1.92 -2.27 -0.56; In 1.70 2.40 0.85; In 0.58 -2.95 1.93; In -2.80 0.89 -2.07"}, "hops": [{"top_eV": 1.9, "neighbours_at_the_top_Å": "O 1.70, O 1.70, O 1.71, In 3.07", "next_site_eV": 0.26, "neighbours_there_Å": "O 1.83, O 1.83, O 1.84, O 1.92, O 1.93", "guest_moves_Å": 2.9, "film's_largest_move_Å": 2.3, "lesser_sites_passed": 4}, {"top_eV": 1.82, "neighbours_at_the_top_Å": "O 1.73, O 1.77, O 1.78, O 1.93, O 2.28, In 2.54", "next_site_eV": 0.19, "neighbours_there_Å": "O 1.80, O 1.83, O 1.85, O 1.88, O 1.89", "guest_moves_Å": 3.3, "film's_largest_move_Å": 1.8, "lesser_sites_passed": 6}, {"top_eV": 2.05, "neighbours_at_the_top_Å": "O 1.72, O 1.77, O 1.83, O 2.00, O 2.24", "next_site_eV": 0.47, "neighbours_there_Å": "O 1.75, O 1.75, O 1.77, O 1.79", "guest_moves_Å": 3.6, "film's_largest_move_Å": 1.1, "lesser_sites_passed": 6}, {"top_eV": 2.32, "neighbours_at_the_top_Å": "O 1.79, O 1.81, O 1.84, O 1.87", "next_site_eV": 0.27, "neighbours_there_Å": "O 1.75, O 1.78, O 1.80, O 1.81", "guest_moves_Å": 4.2, "film's_largest_move_Å": 1.4, "lesser_sites_passed": 8}, {"top_eV": 1.32, "neighbours_at_the_top_Å": "O 1.69, O 1.72, O 1.72", "next_site_eV": 0.38, "neighbours_there_Å": "O 1.73, O 1.75, O 1.79, O 1.80", "guest_moves_Å": 1.5, "film's_largest_move_Å": 0.5}, {"top_eV": 1.95, "neighbours_at_the_top_Å": "O 1.85, O 1.88, O 1.88, O 1.95, O 2.06, O 2.39", "next_site_eV": 1.49, "neighbours_there_Å": "O 1.81, O 1.86, O 1.91, O 1.93, O 1.93", "guest_moves_Å": 2.2, "film's_largest_move_Å": 1.0, "lesser_sites_passed": 2}], "film's_bonds_changed_at_the_end": {"broken": {"In–O": 10}, "made": {"In–O": 9}}, "lasting_change_in_the_film_eV": 0.0}}, "cell 2": {"search": "15 paths that a learned potential proposed, 785 pulls and 14 bands met 539 sites and 74 converged saddles, in 36,176 force calls, of which the last 5,615 gained little or nothing. It had gone on from a lower site that was found after it first ended.", "barrier_eV": {"r²SCAN": 4.98, "r²SCAN+rVV10": 4.97, "PBEsol": 4.62, "HSE06": 4.98, "DD-PBE0": 4.98}, "r²SCAN": {"lowest_site": {"film's_bonds_changed": {"broken": {"In–O": 32}, "made": {"In–O": 38}}, "neighbours_Å": "O 1.79, O 1.80, O 1.83, O 1.91, O 1.93", "guest's_Bader_charge_e": 2.58, "cell's_moment_μB": 0, "film's_strain_energy_eV": 4.07, "atoms_within_3.6_Å_of_the_guest_xyz": "O -1.76 -0.36 0.09; O 0.90 -0.08 -1.55; O 0.58 0.33 1.70; O 0.70 -1.75 0.27; O -0.32 1.88 -0.25; In -1.21 -0.28 2.66; In 1.27 2.38 1.26; In 0.77 1.95 -2.21; O 2.31 2.00 -0.62; In -0.44 -2.94 -1.06; In 2.56 -1.70 -0.79; In 1.72 -1.52 2.27; In -2.67 0.10 -1.81; O -1.36 -1.61 -2.65; In -2.16 2.64 0.46; O -2.26 1.56 2.23; O 3.29 -0.81 1.06"}, "highest_top": {"distance_from_the_lowest_site_Å": 2.9, "film's_bonds_changed_since_then": {"broken": {"In–O": 7}, "made": {"In–O": 5}}, "neighbours_Å": "O 1.73, O 1.78, O 1.79, O 1.99, O 2.08, In 2.48", "guest's_Bader_charge_e": 2.56, "cell's_moment_μB": 0, "film's_strain_energy_eV": 6.77, "atoms_within_3.6_Å_of_the_guest_xyz": "O 0.78 -1.53 -0.15; O 0.25 0.59 1.66; O -0.51 0.62 -1.60; O -1.83 -0.61 0.51; O 1.70 1.11 -0.46; In 0.16 2.45 -0.31; In 0.15 -1.32 -2.36; In 1.58 -1.46 2.00; In -0.92 -2.77 0.38; In -1.52 -0.14 2.54; O -1.79 2.62 0.54; O -1.38 -2.47 -1.64; O -0.36 -2.16 2.48"}, "hops": [{"top_eV": 4.98, "neighbours_at_the_top_Å": "O 1.73, O 1.78, O 1.79, O 1.99, O 2.08, In 2.48", "next_site_eV": 0.74, "neighbours_there_Å": "O 1.77, O 1.81, O 1.87, O 1.91, O 1.96", "guest_moves_Å": 5.9, "film's_largest_move_Å": 3.1, "lesser_sites_passed": 13}, {"top_eV": 2.19, "top_is": "the highest point of a pull or a band, as no saddle converged", "neighbours_at_the_top_Å": "O 1.82, O 1.86, O 1.89, O 1.90, O 2.09, O 2.43", "next_site_eV": 0.52, "neighbours_there_Å": "O 1.78, O 1.79, O 1.87, O 1.90, O 2.04", "guest_moves_Å": 0.1, "film's_largest_move_Å": 0.9}, {"top_eV": 4.82, "neighbours_at_the_top_Å": "O 1.71, O 1.74, O 1.79, O 1.83", "next_site_eV": 2.67, "neighbours_there_Å": "O 1.73, O 1.75, O 1.76, O 1.80", "guest_moves_Å": 3.8, "film's_largest_move_Å": 2.0, "lesser_sites_passed": 4}, {"top_eV": 4.02, "neighbours_at_the_top_Å": "O 1.79, O 1.81, O 1.86, O 1.86", "next_site_eV": 1.3, "neighbours_there_Å": "O 1.81, O 1.82, O 1.86, O 1.88, O 2.03", "guest_moves_Å": 2.4, "film's_largest_move_Å": 2.1, "lesser_sites_passed": 4}, {"top_eV": 3.51, "neighbours_at_the_top_Å": "O 1.71, O 1.75, O 1.76, O 2.13", "next_site_eV": 2.08, "neighbours_there_Å": "O 1.74, O 1.81, O 1.81, O 1.91, O 2.00", "guest_moves_Å": 2.7, "film's_largest_move_Å": 1.0, "lesser_sites_passed": 1}, {"top_eV": 4.06, "neighbours_at_the_top_Å": "O 1.69, O 1.70, O 1.72", "next_site_eV": 3.51, "neighbours_there_Å": "O 1.75, O 1.76, O 1.80, O 1.88", "guest_moves_Å": 1.7, "film's_largest_move_Å": 0.9}], "film's_bonds_changed_at_the_end": {"broken": {"In–O": 32}, "made": {"In–O": 32}}, "lasting_change_in_the_film_eV": 0.12}}}, "doubts": ["Some of these results are doubtful; see the notes after them."], "notes_on_the_results": {"doubts": ["At the highest top in cell 2, in r²SCAN+rVV10 and PBEsol, an electron lies in the film, away from the guest."]}, "run_times": ["further relaxations at one charge, in r²SCAN at the searches' cutoff, in our DFT code, 2 runs (106 atoms): 880 to 1,034 s each on 8 vCPUs (AMD EPYC).", "a stretch of the search for hops, in r²SCAN at the searches' cutoff, in our DFT code, 7 runs (106 atoms): 5,234 to 7,434 s each on 8 vCPUs (AMD EPYC).", "searches for saddles and their ends with a learned potential, and not DFT, 6 runs (106 atoms): 378 to 755 s each on one shared H100.", "saddles from proposed paths, in r²SCAN at the searches' cutoff, in our DFT code, 2 runs (106 atoms): 5,535 to 7,145 s each on 8 vCPUs (AMD EPYC).", "bands that could complete a lower chain, in r²SCAN at the searches' cutoff, in our DFT code, 2 runs (106 atoms): 25 to 26 s each on one H100.", "a stretch of the search for hops, in r²SCAN at the searches' cutoff, in our DFT code, 4 runs (106 atoms): 301 to 1,252 s each on one H100.", "single points in r²SCAN, with the search for lower states, in our DFT code, 8 runs (105 to 106 atoms): 76 to 1,103 s each on 8 vCPUs (AMD EPYC 9755, Intel Xeon 6975P-C).", "single points in r²SCAN, then r²SCAN+rVV10, then PBEsol, with the search for lower states, in our DFT code, 5 runs (106 atoms): 154 to 187 s each on 8 vCPUs (AMD EPYC, AMD EPYC 9755).", "single points in HSE06, then DD-PBE0, with the search for lower states, in our DFT code (106 atoms): 33 s on one H200.", "single points in HSE06, then DD-PBE0, with the search for lower states, in our DFT code, 4 runs (106 atoms): 27 to 42 s each on one H100.", "relaxations of the film with the guest taken out, in r²SCAN at the searches' cutoff, in our DFT code, 3 runs (105 atoms): 108 to 376 s each on 4 vCPUs (AMD EPYC, AMD EPYC 9755).", "saddles from proposed paths, in r²SCAN at the searches' cutoff, in our DFT code (106 atoms): 69 s on one H100."]}